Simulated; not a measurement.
{"formula": "AgCuInGaTe4", "space_group": "I-4", "property": "phonon spectrum", "method": {"name": "harmonic phonons by finite displacements in r²SCAN+rVV10", "program": "The DFT code for the forces and phonopy 4.13 for the interpolation, with our own scripts for the force constants and sums", "known_error": "In our tests of r²SCAN on insulators without moments, the highest optical frequency at Γ, without any longitudinal shift, was typically 1.3% from the measured one (91 crystals) and the entropy at 298 K 1.2% (62), with nine in ten within about 6 and 4%, but one soft polar mode was 30% too low."}, "notes": ["The force constants are from frozen waves at 4 distinct wavevectors, on a superlattice that is at least 12 Å across.", "The LO–TO splitting is from Born charges and ε∞ found by perturbation theory with r²SCAN.", "The optical frequencies at Γ are without the shift of the longitudinal modes.", "The sums over the modes are given whether or not the crystal survives to each temperature, and leave out anharmonicity and thermal expansion.", "An instability between the calculated wavevectors could be missed, as could a weak one to a uniform strain.", "The Debye temperature is that of a Debye spectrum with the same mean frequency, and can lie far from the usual one, which rests on the sound waves.", "The dispersion's lines are in the reciprocal axes of the conventional cell, and run from Γ up to the wave that doubles the primitive cell. A point with * is interpolated, which is least sure for the lowest branches, and can make a real mode imaginary. At ζ = 0 the longitudinal modes have their shift for that direction.", "Wavevectors q are in the reciprocal axes of the conventional cell.", "The values leave out spin–orbit coupling.", "The remaining notes are on the crystal's structure and ground state.", "r²SCAN+rVV10 puts Cu's and Ag's filled d levels too high, so such a compound's gap is typically 0.6 to 1.1 eV too narrow, and can close.", "With spin–orbit coupling a gap in r²SCAN+rVV10 is usually too narrow, so it needn't be nearer the real one than the gap without."], "values": {"has_imaginary_modes": false, "highest_frequency_cm-1": 212, "optical_frequencies_at_gamma_cm-1": [38, 38, 55, 65, 66, 66, 122, 122, 128, 131, 133, 142, 157, 159, 159, 170, 170, 173, 200, 200, 204], "highest_longitudinal_frequency_at_gamma_cm-1": 212, "frequencies_at_zone_boundary_cm-1": {"q = (1/2, 1/2, 0)": [32, 33, 34, 36, 40, 42, 62, 62, 102, 103, 117, 120, 133, 143, 144, 156, 160, 162, 171, 172, 172, 201, 206, 207], "q = (0, 0, 1)": [34, 34, 41, 41, 45, 49, 50, 50, 85, 88, 125, 125, 137, 140, 143, 159, 159, 168, 170, 170, 171, 206, 206, 212], "q = (1/2, 0, 1/2)": [36, 37, 43, 49, 51, 56, 65, 66, 88, 92, 113, 117, 132, 139, 142, 155, 159, 164, 166, 176, 178, 200, 206, 208]}, "dispersion_cm-1": {"(ζ, 0, 0)": {"ζ = 0": [0, 0, 0, 38, 38, 55, 65, 66, 66, 122, 123, 128, 131, 133, 142, 157, 159, 159, 170, 173, 176, 200, 204, 208], "ζ = 1/4*": [23, 26, 41, 41, 44, 54, 60, 66, 68, 114, 115, 128, 133, 137, 139, 155, 159, 161, 167, 175, 177, 201, 203, 208], "ζ = 1/2*": [36, 39, 41, 43, 54, 61, 62, 64, 83, 101, 106, 122, 129, 140, 143, 155, 161, 162, 166, 176, 177, 200, 205, 208], "ζ = 3/4*": [36, 38, 42, 46, 48, 53, 54, 57, 89, 93, 113, 123, 134, 139, 143, 159, 162, 165, 168, 173, 174, 204, 207, 208], "ζ = 1": [34, 34, 41, 41, 45, 49, 50, 50, 85, 88, 125, 125, 137, 140, 143, 159, 159, 168, 170, 170, 171, 206, 206, 212]}, "(ζ, ζ, 0)": {"ζ = 0": [0, 0, 0, 38, 38, 55, 65, 66, 66, 122, 123, 128, 131, 133, 142, 157, 159, 159, 170, 173, 176, 200, 204, 208], "ζ = 1/8*": [15, 18, 32, 38, 42, 55, 61, 66, 68, 117, 119, 130, 133, 134, 140, 156, 159, 160, 170, 172, 178, 201, 203, 208], "ζ = 1/4*": [27, 33, 38, 40, 50, 57, 62, 64, 66, 112, 115, 127, 135, 138, 139, 156, 159, 161, 169, 172, 178, 202, 203, 207], "ζ = 3/8*": [33, 35, 36, 39, 46, 47, 57, 65, 86, 111, 116, 121, 134, 142, 142, 156, 159, 162, 168, 172, 176, 202, 205, 206], "ζ = 1/2": [32, 33, 34, 36, 40, 42, 62, 62, 102, 103, 117, 120, 133, 143, 144, 156, 160, 162, 171, 172, 172, 201, 206, 207]}, "(0, 0, ζ)": {"ζ = 0": [0, 0, 0, 38, 38, 55, 65, 66, 66, 122, 122, 128, 131, 134, 142, 159, 159, 164, 170, 170, 175, 200, 200, 212], "ζ = 1/4*": [11, 11, 23, 39, 39, 54, 63, 64, 64, 123, 123, 128, 130, 132, 143, 159, 159, 165, 170, 170, 174, 201, 201, 212], "ζ = 1/2*": [22, 22, 39, 39, 43, 52, 59, 59, 59, 117, 124, 124, 132, 136, 144, 159, 159, 168, 170, 170, 172, 203, 203, 212], "ζ = 3/4*": [31, 31, 39, 39, 46, 52, 53, 53, 69, 103, 125, 125, 135, 140, 143, 159, 159, 169, 170, 170, 171, 205, 205, 212], "ζ = 1": [34, 34, 41, 41, 45, 49, 50, 50, 85, 88, 125, 125, 137, 140, 143, 159, 159, 168, 170, 170, 171, 206, 206, 212]}}, "density_of_states": {"bin_width_cm-1": 20, "percent_of_modes": [0, 11, 17, 7, 3, 10, 11, 11, 18, 0, 12]}, "mean_frequency_cm-1": 117, "mean_frequency_by_element_cm-1": {"Ag": 83, "Cu": 123, "In": 115, "Ga": 161, "Te": 114}, "debye_temperature_of_the_mean_frequency_K": 225, "widest_gap_cm-1": 21, "branch_groups": [{"branches": 15, "range_cm-1": [0, 146], "kinetic_energy_percent": {"Te": 55, "Ag": 20, "In": 10}}, {"branches": 6, "range_cm-1": [154, 179], "kinetic_energy_percent": {"Te": 46, "Cu": 27, "In": 24}}, {"branches": 3, "range_cm-1": [200, 212], "kinetic_energy_percent": {"Ga": 67, "Te": 32}}], "zero_point_energy_meV_per_atom": 21.8, "vibrational_free_energy_meV_per_atom": {"50 K": 20, "100 K": 13, "200 K": -15, "298 K": -55, "600 K": -222, "1000 K": -502}, "vibrational_entropy_J_per_K_mol_atoms": {"50 K": 8.4, "100 K": 19.2, "200 K": 34.2, "298 K": 43.7, "600 K": 60.8, "1000 K": 73.5}, "isochoric_heat_capacity_J_per_K_mol_atoms": {"50 K": 11.7, "100 K": 19.2, "200 K": 23.2, "298 K": 24.1, "600 K": 24.7, "1000 K": 24.9}, "isochoric_specific_heat_at_298_K_J_per_g_K": 0.223, "mean_on_site_force_constant_N_per_m": {"Ag": 56, "Cu": 66, "In": 112, "Ga": 124, "Te": 121}, "rms_displacement_along_one_axis_at_298_K_Å": {"Ag": 0.158, "Cu": 0.141, "In": 0.125, "Ga": 0.118, "Te": 0.117}, "rms_displacement_along_one_axis_at_0_K_Å": {"Ag": 0.051, "Cu": 0.054, "In": 0.043, "Ga": 0.046, "Te": 0.041}, "rms_displacement_by_axis_at_298_K_Å": {"Ag": {"c": 0.16, "perpendicular to c": 0.157}, "Cu": {"c": 0.138, "perpendicular to c": 0.143}, "In": {"c": 0.126, "perpendicular to c": 0.124}, "Ga": {"c": 0.113, "perpendicular to c": 0.12}, "Te": {"c": 0.119, "perpendicular to c": 0.116}}}, "structure": {"cell": {"a": 6.256, "c": 12.25}, "sites": [["Ag", "2a", 0, 0, 0], ["Cu", "2c", 0, 0.5, 0.25], ["In", "2d", 0, 0.5, 0.75], ["Ga", "2b", 0, 0, 0.5], ["Te", "8g", 0.2241, 0.2581, 0.3744]], "relaxed_in": "r²SCAN+rVV10", "starting_structure": "a calculated one from the Materials Project"}, "ground_state": {"method": "r²SCAN+rVV10", "program": "dft", "energy_above_hull_meV_per_atom": 5, "magnetic_order": "none"}, "notes_on_the_results": {"notes": ["The zone's boundary is listed only where a wave doubles the cell. The softest mode there has 50% of its kinetic energy on Te and 37% on Ag. Ag moves furthest."]}, "run_times": {"this_property": ["r²SCAN+rVV10 single point (8 atoms, 256 k-points): 39 s on 4 vCPUs (AMD EPYC).", "r²SCAN+rVV10 single point, 58 runs: from 17 s (8 atoms, 256 k-points) to 74 s (16 atoms, 128 k-points) on 16 vCPUs (AMD EPYC), summing to 37 min.", "r²SCAN DFPT permittivity and Born charges with their ground state (8 atoms, 144 k-points, further k-points of its own for the field's response): 2.1 min on 16 vCPUs (AMD EPYC).", "phonopy, phonon spectrum and thermal properties from given force constants (8 atoms): 4 s on 4 vCPUs (AMD EPYC).", "phonopy, phonon density of states from given force constants (8 atoms): 3 s on 4 vCPUs (AMD EPYC).", "phonopy, phonon dispersion from given force constants (8 atoms): 3 s on 4 vCPUs (AMD EPYC).", "Together these used 10 vCPU-hours."]}}